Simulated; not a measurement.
{"formula": "Li2MgBr4", "space_group": "Cmmm", "property": "point defect", "of": {"defect": "Li vacancy"}, "method": {"name": "HSE06 supercell at one k-point, with the atoms held where r²SCAN left them after a search in PBEsol, and corrected for its size", "program": "VASP 6.6.1, with our DFT code for the band gap and the permittivities, and pydefect 0.10.1 for the correction", "known_error": "This sort of defect wasn't checked systematically, but donors' levels deeper than 0.1 eV were 0.3 eV from measured ones on average, and anion vacancies' 0.5 eV; it binds localised holes less deeply than our study in r²SCAN, by up to 2 eV in the widest gaps."}, "notes": ["Charges from +1 to −1 were calculated, in a supercell of 56 atoms whose images lie 11.0 Å apart. There, at one mean-value k-point, away from Γ, VASP relaxed seven defect structures with PBEsol, and then, with r²SCAN, the best at each charge that the defect held. A relaxation stops, often at its first step in the second functional, once it is predicted to gain under 4 meV more in the first or 8 meV in the second, and that gain is counted. One that runs out of steps may have up to 50 meV left. The size correction (after Kumagai and Oba) uses a static permittivity of 9.3 to 10.4 by axis.", "The remaining notes are on the crystal's structure and ground state.", "The gap of a halide in r²SCAN is typically 25 to 35% too narrow, by our tests."], "caution": "Some of these results are doubtful; see the notes after them.", "values": {"host_band_gap_eV": 5.8, "stable_charges": [1, -1], "further_charges_may_be_stable": true, "transition_levels": [{"charges": "+1/-1", "above_valence_band_eV": 0.65, "below_conduction_band_eV": 5.15}]}, "structure": {"cell": {"a": 7.791, "b": 11.025, "c": 3.864}, "sites": [["Li", "4e", 0.25, 0.25, 0], ["Mg", "2c", 0.5, 0, 0.5], ["Br", "4g", 0.2615, 0, 0], ["Br", "4j", 0, 0.2579, 0.5]], "relaxed_in": "r²SCAN", "starting_structure": "a calculated one from the Materials Project"}, "ground_state": {"method": "r²SCAN", "program": "our DFT code", "energy_above_hull_meV_per_atom": 2, "magnetic_order": "none"}, "notes_on_the_results": {"notes": ["VASP then ran HSE06 on three of the defect's structures and on the perfect cell, with the atoms held. Those are the states that were stable in r²SCAN or might become so, and the hybrid hasn't tested any other charge. The valence-band top is the perfect cell's highest level, moved by r²SCAN's step from its k-point to the true top, and the gap of 5.8 eV is HSE06's by our DFT code.", "As the Fermi level rises through the gap, the defect's charge goes from +1 to −1. (+1/−1) lies 0.65 eV above the valence-band top and 5.15 eV below the conduction-band bottom. It takes more than one electron at once, but there the charge 0 lies 0.03 eV higher, so near that a negative U isn't shown.", "Counting from the valence-band top, the study from r²SCAN's energies, in the same gap, has (0/−1) at 1.40 eV. That study's energy at a charge of 0 isn't plain r²SCAN's, whose self-interaction tends to spread a carrier. The trapped hole's energy is taken from its orbital, as calculated in the same structure without that carrier.", "At a charge of −1, its 6 nearest Br (at first 2.75 Å away) move about 0.1 Å outwards. At a charge of +1, its 6 nearest Br (at first 2.75 Å away) move by up to 0.2 Å outwards and 0.8 Å inwards, and two Br have formed a bond of 2.30 Å.", "With self-interaction taken out, the study in r²SCAN traps a hole 1.40 eV from the valence-band top, at a charge of 0. Methods can differ by half an eV or more on such a carrier, even on one structure.", "No starting structure put a second hole into the first one's distortion, so a state with two may lie lower than any here, which would deepen its level or add one.", "The study in r²SCAN has these doubts, which the hybrid hasn't tested. With the Fermi level at the valence-band top, Mg on Li's site and a distant vacancy of Mg together cost 1.3 eV less, so there this vacancy may turn into such a pair.", "HSE06 often makes so wide a gap too narrow, by a few tenths of an eV or, in the widest, by over 2 eV, so levels may lie further from one edge or both than is given, and one just inside the true gap may be missed.", "The remaining notes are on the crystal's structure and ground state.", "Learned potentials relaxed some other structures of this formula and put them higher, and DFT didn't calculate them, so one may still be lower."]}, "run_times": {"this_property": ["Our DFT code, r²SCAN single point (7 atoms, 54 k-points): 5 s on 4 vCPUs (Intel Xeon).", "Our DFT code, HSE06 single point with band energies (7 atoms, 45 k-points, bands at 1 k-point): 10 s on 16 vCPUs (Intel Xeon).", "Our DFT code, r²SCAN single point with band energies (7 atoms, 128 k-points, bands at 4 k-points): 6 s on 4 vCPUs (Intel Xeon).", "Our DFT code, r²SCAN DFPT Γ-point phonons, permittivity and Born charges with their ground state (7 atoms, 54 k-points, further k-points of its own for the field's response): 15 s on 16 vCPUs (AMD EPYC).", "pydefect, finite-size charge corrections, 12 runs: 2 to 4 s each on 4 vCPUs, summing to 32 s.", "Its runs, timed or not, include those on the perfect crystal, and the semilocal search for the defect's structures."]}}